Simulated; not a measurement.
{"formula": "Zn2Mo3O8", "space_group": "P6_3mc", "property": "relaxed structure and ground state", "method": {"name": "PBEsol", "program": "dft", "in_general": "The crystal is relaxed with density functional theory in a plane-wave PAW code, using PBEsol, a GGA functional, with spin. DFT starts from a learned potential's guess (PET-MAD or PET-OMat) where that lies near the starting structure, and from the starting structure too where the guess goes far. A few collinear magnetic orders are tried wherever a moment survives, and the relaxation keeps the starting symmetry unless such an order lowers it. All this is at 0 K, for perfectly ordered crystals, without zero-point energy, spin–orbit coupling, a Hubbard U or long-range dispersion forces."}, "structure": {"cell": {"a": 5.744, "c": 9.915}, "sites": [["Zn", "2b", "1/3", "2/3", 0], ["Zn", "2b", "1/3", "2/3", 0.4324], ["Mo", "6c", 0.1457, 0.8543, 0.699], ["O", "2a", 0, 0, 0.0579], ["O", "2b", "1/3", "2/3", 0.8043], ["O", "6c", 0.1663, 0.8337, 0.3164], ["O", "6c", 0.4884, 0.5116, 0.5842]], "relaxed_in": "PBEsol", "starting_structure": "a measured one from the Crystallography Open Database", "before_relaxation": {"space_group": "P6_3mc", "cell": {"a": 5.784, "c": 9.9}, "sites": [["Zn", "2b", "1/3", "2/3", 0], ["Zn", "2b", "1/3", "2/3", 0.4353], ["Mo", "6c", 0.146, 0.854, 0.6986], ["O", "2a", 0, 0, 0.0567], ["O", "2b", "1/3", "2/3", 0.8034], ["O", "6c", 0.1672, 0.8328, 0.3152], ["O", "6c", 0.4884, 0.5116, 0.5823]]}}, "values": {"volume_Å3_per_atom": 10.9, "density_g_per_cm3": 6.41, "formation_energy_eV_per_atom": -1.876, "band_gap_eV": 1.68, "least_direct_gap_eV": 1.71, "magnetic_order": "none"}, "measured": ["Measured at an unlisted temperature: a = 5.784 Å and c = 9.900 Å (Abe et al., Journal of Solid State Chemistry, 2009; COD 1563740). The relaxed volume is 1.2% smaller. In the measured cell, the relaxed fractional coordinates put every atom within 0.04 Å of its measured place."], "notes_on_the_results": {"notes": ["Relaxed Zn₂Mo₃O₈: space group P6_3mc, 26 atoms in the primitive cell, 10.90 Å³ per atom, 6.41 g/cm³", "Neighbours: Zn1 has 4 O (1 at 1.94 and 3 at 1.96 Å) [ZnO₄ tetrahedron, angles 103 to 115°]. Zn2 has 6 O (3 at 2.02 and 3 at 2.15 Å) [ZnO₆ octahedron, angles 77 to 96°]. Mo has 6 O at 1.95 to 2.14 Å and 2 Mo at 2.51 Å [MoO₆ octahedron, angles 79 to 101°]. O1 has 3 Mo at 2.01 Å. O2 has 1 Zn at 1.94 Å and 3 Mo at 2.14 Å. O3 has 2 Mo at 1.95 Å and 1 Zn at 2.02 Å. O4 has 2 Zn at 1.96 and 2.15 Å and 2 Mo at 2.07 Å. The shortest Zn–Mo distance is 3.24 Å and Zn–Zn 3.38 Å.", "Formation energy: −1.876 eV per atom, from hcp Zn (space group P6_3/mmc), bcc Mo (space group Im-3m) and O₂ molecules.", "Magnetism: no moments survive from a start with parallel spins.", "Band gap (PBEsol): 1.68 eV, indirect, from a point near k = (0.29, 0.24, 0) to M. At their nearest, the two edges' k-points lie 0.29 Å⁻¹ apart. The least direct gap is 1.71 eV, at a point near k = (0.43, 0, 0). Here k is in the reciprocal axes of the conventional cell."]}, "run_times": {"this_calculation": ["The learned potential PET-MAD, first guess at the structure, which DFT may not use (26 atoms): 13 s on 4 vCPUs (AMD EPYC).", "PBEsol single point, 2 runs (26 atoms): 30 s (196 k-points) and 31 s (48 k-points, spin-polarised) on 4 vCPUs.", "PBEsol relaxation (26 atoms, 48 k-points, 6 steps): 21 s on 4 vCPUs (Intel Xeon).", "PBEsol single point with band energies (26 atoms, 48 k-points, bands at 50 k-points): 14 s on 16 vCPUs (Intel Xeon).", "PBEsol single point with band energies (26 atoms, 48 k-points, bands at 28 k-points): 36 s on 4 vCPUs (AMD EPYC).", "Together these used 12 vCPU-minutes."]}}